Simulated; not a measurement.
{"formula": "Sr2MnRh3Sn4", "space_group": "P-4m2", "property": "altermagnetism and spin splitting", "method": {"name": "r²SCAN", "program": "dft", "known_error": "Its classing of a given order agreed with a second analysis for all 137 antiferromagnets in our tests, so it is as sure as the calculated order and structure."}, "notes": ["In the calculated order, spins are opposed in half of the Mn–Mn pairs at 4.53 Å and in all at 6.41 Å. The real crystal's pattern can be another.", "The values leave out spin–orbit coupling.", "The remaining notes are on the crystal's structure and ground state.", "A non-collinear magnetic order, of which none was calculated, may be lower.", "r²SCAN can give a metal moments that are too large, or that the real one lacks, and can choose the wrong order."], "caution": "The crystal's structure or ground state is in some doubt; see the notes after the results.", "structure": {"cell": {"a": 4.531, "c": 11.074}, "sites": [["Sr", "2g", 0, 0.5, 0.2497], ["Mn", "1a", 0, 0, 0], ["Rh", "1b", 0.5, 0.5, 0], ["Rh", "2g", 0, 0.5, 0.6254], ["Sn", "1c", 0.5, 0.5, 0.5], ["Sn", "1d", 0, 0, 0.5], ["Sn", "2g", 0, 0.5, 0.8658]], "relaxed_in": "r²SCAN", "starting_structure": "a calculated one from the Alexandria database"}, "values": {"is_altermagnet": false, "largest_spin_moment_within_a_sphere_μB": 3.96}, "ground_state": {"method": "r²SCAN", "program": "dft", "energy_above_hull_meV_per_atom": 107, "magnetic_order": "antiferromagnetic"}, "notes_on_the_results": {"notes": ["It isn't an altermagnet, since a translation takes one spin's atoms to the other's, which makes the two spins' bands the same at every k-point. None of the orders that were searched is one.", "The remaining notes are on the crystal's structure and ground state.", "In its magnetic order, a distortion strains the crystal by up to 0.3% and shifts atoms by up to 0.01 Å, which is averaged out in the structure that is given."]}}